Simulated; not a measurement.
{"film": "amorphous In–Zn oxide (In:Zn = 2:1)", "defect": "one added H", "method": "Plane-wave PAW DFT in VASP 6.6.1, with the potentials In_d, Ga_d_GW, Zn, O and H, at 450 eV, in a periodic amorphous cell of about 72 metal atoms, made self-consistent at the one k-point (¼, ¼, ¼). Each run begins with a rough one in PBEsol, which in a charged cell gives a BRMIX warning, as it starts from neutral atoms. Every run is a single point at a structure that r²SCAN relaxed in our DFT code, in a cell that a learned potential had quenched. A defect's structure is a minimum from a search about one site. It needn't be the lowest there, nor its charge the stable one. The cell has one defect for about 100 O, and a uniform background cancels any charge. Its O are matched to the perfect film's by the least movement, which also names any vacant site, and a distance from the defect is from the nearest of that site and its H. r²SCAN and LAK are meta-GGAs, and HSE06 is a screened hybrid. A quadrupole coupling, as NMR sees it, is C_Q = eQV_zz/h, where V_zz is the largest principal value in size of the electric field gradient at the nucleus, with the atoms at rest and no spin. η is that tensor's asymmetry, from 0 to 1, and near 1 the sign of C_Q means little. Q is 2.85783 for ²H, −25.58 for ¹⁷O, 772 for ¹¹⁵In, 107 for ⁷¹Ga and 122 for ⁶⁷Zn, in mb (Pyykkö, Mol. Phys. 116, 1328, 2018), the last good to 8%. The cores are frozen, so their polarisation is left out. The atoms described are any H, any hydroxyl's O, the nearest metal to any H on metal and, where electrons are trapped, the nearby metal or pair of metals whose spheres gain most s electrons in r²SCAN. Beside an H, those must also match the metals that hold the electrons in our DFT code. If that leaves no O or no metal, the most changed one is added, which is that within 4 Å whose 1s level the defect moves most, up or down. In, Ga and Zn count as bonded to O within 2.65, 2.35 and 2.5 Å, and to H within 2.45, 2.2 and 2.25, and H to O within 1.3.", "film's_making": "The film is modelled by 8 cubic, periodic and stoichiometric cells of 168 atoms, with no surface and no hydrogen of their own. A learned potential cooled each from a melt, at 30 K/ps from 1,900 to 700 K, at no pressure. Most compositions were cooled more slowly, but those like this one then tend to crystallise. r²SCAN relaxed the cells to zero pressure, though a cube keeps a shear stress of about 1 GPa, and aged them: it put a vacancy (neutral, and +2) or a proton at each O, or a hydride beside each metal atom, relaxed, undid that and relaxed again, and kept any form that was over 0.04 eV lower with no O–O or metal–metal bond. A wider search can still find lower ones. A sputtered or ALD film isn't made so, and its structure may differ.", "known_errors": "Against PySCF's r²SCAN with all electrons in 11 small molecules, the gradients at In, Ga and Zn were on average 10 to 12% too small with the usual potentials, and 2 to 4% with semicore ones, which free the next s and p shells. With either they were about 4% too small at O, and 3% too large at H. In four cells of amorphous InGaZnO₄, semicore potentials raised In's by 10%, Ga's by 9% and Zn's by 4%. No value here is corrected for that. In five defects' cells with the usual potentials, a cutoff of 600 eV or four k-points moved an element's in r²SCAN by under 1% on average. No larger cell was tried, and no second code has repeated a film.", "lab_check": "Against seven measured couplings of Zn, Ga and O in crystalline oxides and hydroxides, r²SCAN's median miss was 20%, which misses our bar of 15%, LAK's 20% and HSE06's 18%. r²SCAN's were 20 to 26% too small at three Ga, 43% at the one Zn, and up to 17% too large at three O. With semicore potentials, which we tried afterwards, its median miss was 18%. We found none at In or H, or in a film.", "series": "Quadrupole couplings: added H atoms in amorphous In–Zn oxide (In:Zn = 2:1)", "cell": {"name": "cell 3, site 115", "atoms_with_no_defect": "In48 Zn24 O96", "side_Å": 13.03, "film's_density_g/cm³": 6.48}, "charge": "+1", "hydrogen_is": "a hydroxyl", "atoms_within_4_Å_of_the_defect_or_described_below,_by_their_numbers_in_this_cell,_xyz_in_Å": "H 168: 0.00 0.00 0.00; O 82: 0.85 -0.34 0.39; O 75: -1.45 0.73 -0.59; In 33: 1.92 1.40 1.08; In 2: 0.56 -1.59 2.08; O 115: 1.21 2.17 -1.02; In 36: -0.85 2.57 -1.39; In 3: -2.28 -0.61 -1.96; O 123: 0.19 2.77 1.39; O 160: -1.20 -0.70 2.81; In 30: -0.83 1.50 2.63; Zn 58: -0.27 -3.10 -1.08; O 145: 1.13 0.54 3.13; O 84: -0.51 -3.22 0.94; O 72: -2.01 -2.56 -1.48; Zn 53: 2.24 1.46 -2.44; O 76: 1.55 -2.95 -1.50; In 12: -3.45 1.40 0.15; O 148: -3.54 -1.22 0.83; O 134: -2.78 1.63 2.09; Zn 70: -2.37 -2.78 1.30; O 114: 3.76 0.28 1.05; Zn 65: -3.13 -0.28 2.45", "about_this_form": ["The film doesn't go back once this defect is undone, so its changes include a lasting rearrangement."], "nuclei": [{"nucleus": "²H of atom 168", "is": "a hydroxyl's H", "neighbours_(and_how_many_O_each_metal_has)": "nearest O at 0.992 and 1.73 Å; its O has In at 2.13 Å (6 O), In at 2.16 Å (6 O)", "C_Q_MHz": {"r²SCAN": 0.214, "LAK": 0.213, "HSE06": 0.215}, "η": {"r²SCAN": 0.06, "LAK": 0.06, "HSE06": 0.05}}, {"nucleus": "¹⁷O of atom 82", "is": "a hydroxyl's O", "neighbours_(and_how_many_O_each_metal_has)": "In at 2.13 Å (6 O), In at 2.16 Å (6 O); H at 0.992 Å", "from_the_defect_Å": 0.99, "in_the_perfect_film": "Zn at 1.94 Å (4 O), In at 2.11 Å (6 O), In at 2.15 Å (5 O)", "moved_from_there_Å": 0.53, "in_the_perfect_film_in_r²SCAN": {"C_Q_MHz": 4.03, "η": 0.88}, "C_Q_MHz": {"r²SCAN": -4.83, "LAK": -5.03, "HSE06": -4.88}, "η": {"r²SCAN": 0.96, "LAK": 0.82, "HSE06": 0.99}}, {"nucleus": "¹¹⁵In of atom 3", "is": "the most changed metal within 4 Å", "neighbours": "O at 2.03, 2.06, 2.09 and 2.10 Å; nearest metal Zn at 2.94 Å", "from_the_defect_Å": 3.07, "in_the_perfect_film": "O at 2.06, 2.10, 2.12, 2.12 and 2.21 Å; nearest metal Zn at 2.87 Å", "moved_from_there_Å": 0.3, "in_the_perfect_film_in_r²SCAN": {"C_Q_MHz": -104, "η": 1.0}, "C_Q_MHz": {"r²SCAN": 220, "LAK": 218, "HSE06": 234}, "η": {"r²SCAN": 0.89, "LAK": 0.88, "HSE06": 0.89}}], "other_atoms_within_4_Å": {"columns": "the atom (and its neighbours), its distance from the defect in Å, C_Q in MHz in the perfect film in r²SCAN, the same here in r²SCAN, LAK and HSE06, and η here in r²SCAN", "rows": ["O 75 (In3) 1.73 2.87 -2.36 -2.20 -2.50 0.85", "In 33 (6 O, was 5 O) 2.61 -67 260 256 273 0.09", "In 2 (6 O) 2.68 300 253 250 264 0.91", "O 115 (In3Zn) 2.68 -2.85 2.15 2.17 2.15 0.50", "In 36 (5 O) 3.04 -223 175 172 183 0.45", "O 123 (In2Zn) 3.10 2.93 2.67 2.50 2.85 0.89", "O 160 (In3Zn) 3.14 2.16 -2.10 -1.92 -2.19 0.90", "In 30 (5 O) 3.14 341 384 379 405 0.38", "Zn 58 (4 O) 3.29 30.0 -32.3 -32.3 -34.2 0.67", "O 145 (In5, was In4) 3.37 1.86 1.12 1.07 1.24 0.72", "O 84 (In2Zn2) 3.39 3.85 -2.45 -2.36 -2.64 0.94", "O 72 (InZn2, was InZn3) 3.58 2.45 3.28 3.06 3.45 0.57", "Zn 53 (4 O) 3.62 30.8 33.9 34.6 34.8 0.72", "O 76 (Zn4) 3.66 -2.07 1.85 1.73 1.89 0.78", "In 12 (5 O) 3.73 359 333 331 350 0.34", "O 148 (InZn2) 3.84 -1.99 1.79 1.68 1.89 0.67", "O 134 (In2Zn) 3.84 -2.56 -2.52 -2.29 -2.73 0.58", "Zn 70 (4 O) 3.88 21.4 -19.4 -19.8 -20.1 0.72", "O 114 (In2Zn2) 3.91 -3.01 -3.04 -2.86 -3.26 0.33", "Zn 65 (4 O) 3.98 -13.8 16.0 16.1 16.4 0.58"]}, "run_times": ["r²SCAN ground state, with core levels and field gradients, in VASP, 2 runs (168 to 169 atoms): 421 to 779 s each on 16 vCPUs (AMD EPYC, Intel Xeon).", "LAK ground state, with core levels and field gradients, in VASP (169 atoms): 372 s on 16 vCPUs (AMD EPYC).", "HSE06 ground state, with core levels and field gradients, in VASP (169 atoms): 1,955 s on 16 vCPUs (AMD EPYC)."]}